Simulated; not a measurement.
{"material": "amorphous SiO₂/largely crystalline HfO₂ with an oxide layer of 75% Ag and 25% Be", "family": "dipole layers between amorphous silica and largely crystalline hafnia", "design": {"dopant": "Be", "codopant": "Ag", "share": 75}, "added_cations_1e14_per_cm2": {"Ag": 5.44, "Be": 1.81}, "method": "Learned potentials made this structure. NEP89 quenched the two films, and PET-MAD relaxed them, and then, with every mass set to 25 u, melted the middle of the stack at 5000 K, held it at 3200 K for 4.5 ps, cooled it to 1400 K in 9 ps and then to 100 K, and relaxed it. r²SCAN at 500 eV (PAW, Γ point, dipole correction) then relaxed it for up to 12 steps, towards 0.12 eV/Å. Atoms tagged 0 stayed where the potentials put them, and those tagged 2 moved as one body. The undoped stacks' and crystalline oxides' values were calculated beforehand in the DFT code, with the same PAW files. A threshold shift is the vacuum step of a blank, which is the same stack with a layer of HfO₂, less this stack's.", "check_against_measurements": "This method missed its check: for six elements, differences between mean shifts were 0.32 V off, where 0.25 was allowed and predicting no change gives 0.44. That supports a large change's direction, and not its size. The other quantities are unchecked. No measured shift was compared for Ag. No measured shift was compared for Be.", "limits": "There is no silicon channel, gate metal or fixed charge, and the layer was put at the interface by hand. The potentials have no explicit long-range electrostatics. PET-MAD's energies favour large dipoles more than r²SCAN's do, so it probably exaggerates differences between layers. The slab's free faces can set its gap. The melt's height is fixed by an assumed volume for each oxide, which the added thickness mostly repeats.", "note": "This is one small glass. Its step scatters from glass to glass by 0.6 to 1.2 V, depending on the layer, so only the mean of many is a prediction. A state's shares are as the DFT code divides it among the atoms, and another division would give other shares.", "zero_of_the_shifts": "The blank only adds HfO₂ to HfO₂, which should shift nothing, yet its vacuum step lies 0.26 ± 0.05 V from that of the stack with no layer, for an unknown cause. So the zero of these shifts is unsure by about that much, and those from the blank were mostly more negative than the measured ones.", "threshold_shift_of_all_cells_V": {"mean": -0.872, "standard_error": 0.078, "cells": 122, "mean_from_the_stack_with_no_layer": -0.612}, "r2SCAN": {"vacuum_step_hafnia_less_silica_eV": -2.009, "slab_gap_eV": 2.269, "highest_filled_state_shares": {"Si": 0.02, "O": 0.33, "Hf": 0.0, "Be": 0.0, "Ag": 0.64}, "lowest_empty_state_shares": {"Si": 0.02, "O": 0.38, "Hf": 0.12, "Be": 0.01, "Ag": 0.47}, "threshold_shift_V": 0.214, "largest_force_left_eV_per_angstrom": 0.315, "dopants": {"Ag": {"effective_coordination_number": 2.44, "oxygen_bond_angstrom": 2.179, "share_of_its_oxygens_on_Si": 0.73, "share_of_its_oxygens_on_Hf": 0.36}, "Be": {"effective_coordination_number": 3.24, "oxygen_bond_angstrom": 1.59, "share_of_its_oxygens_on_Si": 0.29, "share_of_its_oxygens_on_Hf": 0.86}}, "Si_O_Si_bridges": 44, "oxygens_on_one_Si": 8, "O_O_bonds": 0}, "structure_from_the_learned_potentials": {"cell_angstrom": [10.5, 10.5, 28.0], "elements": "Si O O Si O O Si O O O O O O O O O O O Si Si O Si O O O O Si Si O O Si O O Si Si O Si O Si Si O O O O Si Si O O O O O O O Si Si O O O Si Si Si O O Si O O O Si O O O Si O O O O Hf O O O O Hf O O O O Hf O O O O O O Hf O Hf O O Hf O O O O Hf Hf Hf Hf Hf O Hf Hf Hf Hf O Hf Hf Hf O Hf O O O O Hf O Hf O O O O O O O O O O Hf O O Hf O Hf O O Be O Be Ag Ag Ag O Ag O O Ag O Ag", "tags": "0010011010001101100100001001101110110010011110000110110111001001011101011112112111121122221212222122122211212111212211221112211122121222112221121111111111111", "positions_angstrom": [[9.808, 4.388, 5.914], [6.827, 3.411, 7.707], [10.222, 9.65, 15.287], [0.954, 9.727, 6.361], [6.502, 7.398, 5.365], [4.818, 6.66, 9.858], [2.949, 4.481, 9.11], [2.878, 5.903, 8.27], [8.519, 7.485, 9.718], [0.759, 0.532, 5.375], [5.803, 4.938, 5.917], [9.678, 7.114, 7.369], [5.516, 5.503, 12.156], [3.231, 10.041, 11.473], [9.866, 4.404, 7.528], [3.381, 8.545, 9.125], [10.105, 1.445, 11.921], [4.779, 7.23, 7.202], [6.358, 0.833, 6.349], [9.09, 1.581, 10.659], [8.28, 4.0, 5.519], [10.03, 7.358, 5.806], [0.396, 3.266, 5.421], [7.738, 0.859, 7.248], [6.378, 4.042, 10.257], [0.888, 8.255, 5.68], [6.811, 3.658, 6.111], [1.025, 0.119, 15.362], [5.482, 9.954, 10.225], [4.859, 0.7, 7.065], [10.358, 4.098, 9.052], [3.389, 6.896, 12.295], [7.172, 3.559, 12.872], [3.263, 0.778, 7.499], [5.816, 3.3, 8.945], [3.295, 4.793, 10.684], [3.914, 7.117, 8.545], [10.159, 9.804, 7.383], [6.05, 0.949, 10.61], [6.037, 6.415, 6.56], [4.265, 3.652, 8.526], [0.531, 3.671, 13.146], [5.927, 1.734, 9.236], [1.485, 3.768, 9.028], [4.258, 6.023, 11.264], [0.844, 1.93, 6.226], [7.196, 6.24, 7.719], [6.655, 10.052, 5.368], [10.175, 5.834, 5.239], [3.995, 0.781, 13.825], [10.189, 5.462, 9.905], [2.39, 1.992, 6.789], [10.097, 7.168, 11.913], [3.538, 0.938, 12.287], [7.415, 8.677, 5.762], [0.89, 1.279, 14.271], [9.448, 2.989, 9.88], [3.292, 0.651, 9.12], [9.21, 0.554, 7.895], [8.287, 7.394, 8.137], [0.792, 2.138, 12.858], [6.299, 2.237, 5.504], [8.869, 8.301, 5.118], [3.843, 9.852, 9.966], [10.222, 1.77, 7.426], [8.078, 5.592, 11.513], [7.551, 1.231, 11.198], [6.807, 4.617, 11.72], [7.6, 8.695, 7.405], [9.217, 0.446, 9.499], [2.43, 9.941, 7.029], [9.242, 6.457, 10.774], [6.226, 2.779, 19.013], [0.885, 0.493, 17.0], [6.148, 5.515, 19.265], [6.176, 9.043, 22.871], [6.095, 4.252, 17.64], [0.946, 8.415, 17.332], [2.678, 9.046, 22.873], [2.667, 2.776, 19.053], [7.848, 0.126, 17.187], [9.623, 9.419, 17.371], [7.894, 3.178, 17.066], [4.423, 6.64, 20.868], [2.728, 5.495, 19.275], [1.019, 3.123, 17.147], [4.421, 2.643, 22.445], [9.674, 6.604, 22.83], [0.925, 9.365, 21.059], [2.674, 3.791, 22.882], [6.251, 8.094, 18.68], [6.172, 1.35, 22.815], [7.356, 5.784, 17.122], [2.675, 10.48, 21.339], [0.917, 1.395, 20.86], [6.177, 10.481, 21.343], [4.42, 1.39, 20.859], [9.585, 8.049, 18.965], [9.676, 10.485, 21.345], [9.676, 9.048, 22.877], [9.598, 5.488, 19.044], [4.426, 9.363, 21.054], [7.925, 1.394, 20.863], [4.426, 7.897, 22.449], [0.895, 1.694, 18.719], [7.92, 1.581, 18.664], [0.922, 2.643, 22.45], [2.722, 4.269, 17.683], [6.169, 3.791, 22.872], [0.907, 6.965, 18.78], [7.873, 6.934, 18.758], [9.877, 4.3, 17.389], [7.927, 7.897, 22.45], [4.275, 8.283, 17.231], [6.173, 5.231, 21.348], [2.673, 5.232, 21.355], [4.428, 6.926, 18.751], [4.426, 3.068, 17.207], [0.925, 7.899, 22.454], [9.673, 1.352, 22.82], [4.394, 5.531, 17.288], [2.604, 0.258, 19.157], [1.102, 5.587, 17.331], [9.675, 5.234, 21.356], [7.928, 6.643, 20.867], [2.688, 9.439, 17.601], [9.712, 0.238, 19.084], [6.128, 0.274, 19.125], [7.925, 4.117, 21.062], [7.929, 9.366, 21.057], [2.672, 8.003, 19.105], [2.675, 6.604, 22.826], [9.654, 2.752, 18.85], [2.671, 1.349, 22.81], [0.924, 4.118, 21.067], [6.178, 6.601, 22.82], [5.971, 9.56, 17.17], [4.369, 0.337, 17.213], [4.42, 4.114, 21.057], [7.923, 2.645, 22.449], [9.672, 3.794, 22.882], [4.456, 1.65, 18.755], [5.378, 9.474, 15.214], [0.921, 6.646, 20.872], [8.363, 6.498, 16.194], [2.247, 1.889, 12.137], [4.034, 10.259, 14.963], [5.842, 2.085, 13.869], [10.063, 8.437, 13.56], [7.875, 3.599, 14.886], [9.374, 5.435, 15.758], [4.521, 7.982, 13.803], [8.323, 7.956, 16.75], [2.508, 9.893, 15.436], [9.766, 5.617, 13.622], [4.907, 1.575, 11.612], [1.862, 5.321, 12.736]]}, "structure_after_r2SCAN": {"cell_angstrom": [10.5, 10.5, 28.0], "elements": "Si O O Si O O Si O O O O O O O O O O O Si Si O Si O O O O Si Si O O Si O O Si Si O Si O Si Si O O O O Si Si O O O O O O O Si Si O O O Si Si Si O O Si O O O Si O O O Si O O O O Hf O O O O Hf O O O O Hf O O O O O O Hf O Hf O O Hf O O O O Hf Hf Hf Hf Hf O Hf Hf Hf Hf O Hf Hf Hf O Hf O O O O Hf O Hf O O O O O O O O O O Hf O O Hf O Hf O O Be O Be Ag Ag Ag O Ag O O Ag O Ag", "tags": "0010011010001101100100001001101110110010011110000110110111001001011101011112112111121122221212222122122211212111212211221112211122121222112221121111111111111", "positions_angstrom": [[9.808, 4.388, 5.914], [6.827, 3.411, 7.707], [9.739, 9.785, 14.943], [0.954, 9.727, 6.361], [6.502, 7.398, 5.365], [4.839, 6.649, 9.825], [2.938, 4.475, 9.098], [2.878, 5.903, 8.27], [8.514, 7.471, 9.721], [0.759, 0.532, 5.375], [5.803, 4.938, 5.917], [9.678, 7.114, 7.369], [5.455, 5.531, 12.142], [3.107, 10.071, 11.474], [9.866, 4.404, 7.528], [3.349, 8.531, 9.139], [9.978, 1.444, 11.841], [4.779, 7.23, 7.202], [6.358, 0.833, 6.349], [8.972, 1.573, 10.596], [8.28, 4.0, 5.519], [10.03, 7.358, 5.806], [0.396, 3.266, 5.421], [7.738, 0.859, 7.248], [6.376, 4.128, 10.18], [0.888, 8.255, 5.68], [6.811, 3.658, 6.111], [0.596, 0.189, 15.068], [5.395, 9.957, 10.272], [4.859, 0.7, 7.065], [10.337, 4.067, 9.04], [3.312, 7.0, 12.119], [6.998, 3.498, 12.712], [3.263, 0.778, 7.499], [5.805, 3.307, 8.929], [3.283, 4.79, 10.669], [3.914, 7.117, 8.545], [10.159, 9.804, 7.383], [5.95, 0.958, 10.636], [6.037, 6.415, 6.56], [4.265, 3.652, 8.526], [0.384, 3.794, 12.809], [5.866, 1.751, 9.263], [1.471, 3.759, 9.021], [4.218, 6.047, 11.217], [0.844, 1.93, 6.226], [7.196, 6.24, 7.719], [6.655, 10.052, 5.368], [10.175, 5.834, 5.239], [3.636, 1.032, 13.834], [10.145, 5.417, 9.901], [2.39, 1.992, 6.789], [10.161, 7.087, 11.877], [3.36, 1.003, 12.244], [7.415, 8.677, 5.762], [0.622, 1.477, 14.132], [9.376, 2.963, 9.809], [3.26, 0.652, 9.119], [9.21, 0.554, 7.895], [8.287, 7.394, 8.137], [0.638, 2.237, 12.675], [6.299, 2.237, 5.504], [8.869, 8.301, 5.118], [3.766, 9.849, 9.984], [10.222, 1.77, 7.426], [8.048, 5.623, 11.556], [7.462, 1.216, 11.172], [6.746, 4.673, 11.651], [7.6, 8.695, 7.405], [9.16, 0.409, 9.486], [2.43, 9.941, 7.029], [9.232, 6.431, 10.769], [5.671, 2.813, 18.574], [0.391, 0.542, 16.693], [5.618, 5.505, 18.875], [5.627, 9.065, 22.482], [5.515, 4.324, 17.206], [0.405, 8.486, 16.982], [2.129, 9.068, 22.484], [2.154, 2.805, 18.653], [7.378, 0.324, 16.842], [9.091, 9.526, 17.016], [7.416, 3.376, 16.769], [3.874, 6.662, 20.479], [2.181, 5.504, 18.896], [0.462, 3.177, 16.784], [3.872, 2.665, 22.056], [9.125, 6.626, 22.44], [0.375, 9.387, 20.67], [2.125, 3.813, 22.493], [5.702, 8.12, 18.503], [5.623, 1.372, 22.426], [6.555, 6.002, 16.663], [2.126, 10.502, 20.95], [0.368, 1.417, 20.471], [5.627, 10.503, 20.954], [3.871, 1.412, 20.47], [8.995, 8.075, 18.508], [9.127, 10.507, 20.956], [9.127, 9.07, 22.488], [9.054, 5.531, 18.707], [3.876, 9.385, 20.664], [7.376, 1.416, 20.474], [3.877, 7.919, 22.06], [0.374, 1.755, 18.358], [7.403, 1.698, 18.327], [0.373, 2.665, 22.06], [2.178, 4.303, 17.285], [5.62, 3.813, 22.483], [0.352, 7.016, 18.388], [7.281, 6.961, 18.39], [9.358, 4.401, 17.048], [7.378, 7.919, 22.061], [3.835, 8.354, 16.926], [5.624, 5.253, 20.959], [2.124, 5.254, 20.966], [3.886, 6.948, 18.381], [3.885, 3.106, 16.775], [0.376, 7.921, 22.065], [9.124, 1.374, 22.431], [3.809, 5.576, 16.903], [2.118, 0.286, 18.778], [0.592, 5.648, 16.95], [9.126, 5.256, 20.967], [7.379, 6.665, 20.478], [2.192, 9.455, 17.237], [9.199, 0.278, 18.727], [5.573, 0.296, 18.717], [7.376, 4.139, 20.673], [7.38, 9.388, 20.668], [2.133, 8.009, 18.718], [2.126, 6.626, 22.437], [9.14, 2.818, 18.516], [2.121, 1.371, 22.421], [0.375, 4.14, 20.678], [5.629, 6.623, 22.431], [5.624, 9.532, 16.879], [3.83, 0.404, 16.72], [3.871, 4.136, 20.668], [7.374, 2.667, 22.06], [9.123, 3.816, 22.493], [3.921, 1.668, 18.32], [5.026, 9.597, 14.977], [0.372, 6.668, 20.483], [7.6, 6.751, 15.838], [2.085, 1.957, 11.964], [3.716, 10.528, 15.024], [5.147, 2.695, 13.791], [9.852, 8.324, 13.446], [7.54, 3.459, 14.677], [8.784, 5.831, 15.668], [4.257, 8.217, 13.565], [7.501, 8.237, 16.422], [2.031, 9.903, 15.133], [9.559, 5.254, 13.733], [4.787, 1.578, 11.625], [1.593, 5.616, 12.486]]}, "run_times": ["melt and quench of 2 cells with the learned potential PET-MAD, 64 runs (157 atoms): 2,013 to 5,368 s each on 4 vCPUs (AMD EPYC, Intel Xeon).", "r²SCAN relaxation, 124 runs (157 atoms): 107 to 749 s each on 16 vCPUs (AMD EPYC, Intel Xeon).", "HSE06 single point, 4 runs (157 atoms): 592 to 692 s each on 16 vCPUs (AMD EPYC)."]}